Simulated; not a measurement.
{"formula": "SrScS2F", "space_group": "P4/mmm", "property": "orbital make-up of the electronic states", "method": {"name": "r²SCAN, with Löwdin's projections of the states", "program": "our DFT code", "known_error": "In our tests on 61 crystals, our DFT code and VASP agreed within 0.05 eV on a centre and 1 point on a share nine times in ten, but another choice of orbitals often changes a share by 10 to 60% of itself, and typically moves a centre by 0.1 eV, or by 0.3 for an early metal's d and 0.7 for a metal's p."}, "notes": ["Our DFT code projects the states on free atoms' orbitals, made orthogonal by Löwdin's method, and our own script averages over energy, so counts and shares are approximate.", "A shell's centre is the mean energy of the middle 80% of its filled states, over all its element's atoms, and its marks are the means around their 10% and 90% points. Its count includes its share of the bonds, so a formally empty shell has one too.", "What a shell has below the lowest energy that is counted, as in the 2s bands of N, O and F, is left out, so its count can be short.", "Energies are from the valence-band top, and states are counted down to −12 eV. A shell may have gaps between its marks, so its centre is a mean and needn't be a level. Weight in a distant band can pull a mark far out, and the centre too.", "The shares of the highest filled and the lowest empty state are means over any states that are degenerate with them. Those within 0.3 eV can differ, since a flatter band nearby can outweigh that state.", "The rest of the states lies in shells that aren't named, such as most elements' outer s, or in no orbital, as between the atoms. Most metals' empty p shells aren't projected on, so their neighbours' counts and shares take in part of that weight.", "The empty d shell of Sr is projected on for the shares, and not for the counts.", "The d shells of Sr and Sc are wide enough to take in part of the neighbours' states, so their weight in the filled states can be too high.", "The remaining notes are on the crystal's structure and ground state.", "The gap in r²SCAN is typically 20 to 30% too narrow, by our tests."], "structure": {"cell": {"a": 5.049, "c": 4.056}, "sites": [["Sr", "1a", 0, 0, 0], ["Sc", "1d", 0.5, 0.5, 0.5], ["S", "2e", 0, 0.5, 0.5], ["F", "1c", 0.5, 0.5, 0]], "relaxed_in": "r²SCAN", "starting_structure": "a calculated one from the Alexandria database"}, "values": {"filled_shells": {"Sc 3d": {"electrons_per_atom": 1.4, "centre_eV": -3.68, "lower_mark_eV": -8.8, "upper_mark_eV": -1.4}, "S 3p": {"electrons_per_atom": 5.1, "centre_eV": -2.06, "lower_mark_eV": -3.4, "upper_mark_eV": -0.9}, "F 2p": {"electrons_per_atom": 5.6, "centre_eV": -5.92, "lower_mark_eV": -7.0, "upper_mark_eV": -5.2}}, "shares_within_0.3_eV_of_the_valence_band_top_percent": {"S 3p": 95, "Sr 4d": 4, "the rest": 1}, "shares_within_0.3_eV_of_the_conduction_band_bottom_percent": {"Sc 3d": 80, "Sr 4d": 13, "S 3p": 3, "the rest": 4}, "shares_of_the_highest_filled_state_percent": {"S 3p": 99, "the rest": 1}, "shares_of_the_lowest_empty_state_percent": {"Sc 3d": 80, "Sr 4d": 16, "the rest": 4}}, "ground_state": {"method": "r²SCAN", "program": "our DFT code", "energy_above_hull_meV_per_atom": 60, "magnetic_order": "none"}, "run_times": {"this_property": ["Our DFT code, r²SCAN single point with density of states, 2 runs (5 atoms, 150 k-points, 1,694-point k-mesh for the density of states): 11 to 12 s each on 4 vCPUs (AMD EPYC).", "Of these, the runs added for the analysis of the shells (methods run: r²SCAN) used 48 vCPU-seconds.", "Of these, the runs added for the analysis of the band edges (methods run: r²SCAN) used 44 vCPU-seconds.", "A calculation may also rest on runs that weren't added for it."]}}